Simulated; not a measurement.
{"formula": "KNaV2O6", "space_group": "C2/c", "property": "band gap", "method": {"name": "HSE06, without phonons or spin–orbit coupling, but for the values that name the coupling", "program": "dft"}, "notes": ["Coordinates of k are in the reciprocal axes of the conventional cell."], "values": {"band_gap_eV": 4.87, "gap_type": "direct", "valence_top_at": "Γ", "conduction_bottom_at": "Γ", "least_direct_gap_eV": 4.87, "band_gap_with_spin_orbit_eV": 4.87}, "structure": {"cell": {"a": 10.572, "b": 10.009, "c": 5.797, "beta": 104.45}, "sites": [["K", "4e", 0, 0.1962, 0.25], ["Na", "4e", 0, 0.5945, 0.25], ["V", "8f", 0.214, 0.0857, 0.7788], ["O", "8f", 0.1254, 0.4137, 0.1497], ["O", "8f", 0.153, 0.0148, 0.0161], ["O", "8f", 0.1562, 0.2367, 0.7154]], "relaxed_in": "r²SCAN", "starting_structure": "a measured one from the Crystallography Open Database"}, "ground_state": {"method": "r²SCAN", "program": "dft", "energy_above_hull_meV_per_atom": 0, "band_gap_eV": 3.64, "magnetic_order": "none"}, "notes_on_the_results": {"notes": ["The conduction bands are as low at a point near k = (0.67, 0, −0.33), to within 0.01 eV.", "Spin–orbit coupling doesn't change the gap in r²SCAN on this structure, and so is taken not to change HSE06's."], "on_the_method": {"known_error": "In our tests on 35 oxides of early transition metals to which it gave over 4 eV, HSE06's gap was always wider than the measured one, mostly an edge of absorption, by 1.0 eV on average."}}, "run_times": {"this_property": ["HSE06 single point with band energies (20 atoms, 24 k-points, bands at 6 k-points): 25 s on 16 vCPUs (AMD EPYC).", "r²SCAN+SOC single point with band energies (20 atoms, 36 k-points, with a search for the band edges over many further k-points): 19 s on 16 vCPUs (AMD EPYC).", "Together these used 12 vCPU-minutes.", "Of these, the runs added for a study of the band edges with spin–orbit coupling (methods run: r²SCAN+SOC) used 5.1 vCPU-minutes.", "A calculation may also rest on runs that weren't added for it."]}}